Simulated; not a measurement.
{"formula": "MoNi4Cu2", "space_group": "Cmmm", "property": "Bader charges", "method": {"name": "r²SCAN, with Bader's analysis of the density", "program": "our DFT code", "known_error": "In our tests on over 100 crystals, our DFT code's and VASP's mean charges of an element differed by 0.01 e in the median, and by about 0.3 e at most, in perchlorates, where our DFT code's match a calculation with all the electrons."}, "notes": ["Sites are numbered by element in the order of the structure's list, and are given only where an element's atoms differ by 0.05 e or more.", "A Bader charge is not an oxidation state: in a salt it's usually smaller, and in an alloy it also counts how the atoms share the space.", "Our own script averages the atoms' charges, and gives any maximum of the density on a bond between two like atoms of a non-metal or metalloid to those atoms.", "Electrons between the atoms, as in an electride, count as an atom's unless the density has a maximum there."], "caution": "The crystal's structure or ground state is in some doubt; see the notes after the results.", "structure": {"cell": {"a": 3.792, "b": 17.008, "c": 2.498}, "sites": [["Mo", "2a", 0, 0, 0], ["Ni", "4i", 0, 0.1468, 0], ["Ni", "4j", 0, 0.4274, 0.5], ["Cu", "4j", 0, 0.2891, 0.5]], "relaxed_in": "r²SCAN", "starting_structure": "a calculated one from the Alexandria database"}, "values": {"mean_charges_e": {"Mo": 0.61, "Ni": -0.15, "Cu": 0.0}, "charges_of_unlike_sites_e": {"Ni1": -0.08, "Ni2": -0.22}, "mean_basin_volumes_Å3": {"Mo": 13.0, "Ni": 11.3, "Cu": 11.2}}, "ground_state": {"method": "r²SCAN", "program": "our DFT code", "energy_above_hull_meV_per_atom": 102, "magnetic_order": "ferromagnetic", "kind_of_order_is_decided_in_this_method": false}, "notes_on_the_results": {"notes": ["The remaining notes are on the crystal's structure and ground state.", "The magnetic order is undecided, since the lowest states are too close to rank with confidence. DFT often gives a metal weak moments that the real one lacks, so this one's may not be real."]}, "run_times": {"this_property": ["Our DFT code, r²SCAN single point with Bader charges (7 atoms, 1,120 k-points, spin-polarised): 44 s on 16 vCPUs (AMD EPYC)."]}}